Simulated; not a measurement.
{"formula": "ZrW2O8", "space_group": "P2_13", "property": "the gap in a hybrid whose share of exact exchange follows the crystal's screening", "method": {"name": "a dielectric-dependent hybrid, starting from the crystal as relaxed in r²SCAN", "program": "dft", "run_in": "DD-r²SCANH with spin–orbit coupling", "in_general": "DD-r²SCANH is r²SCAN with a share 1/ε∞ of exact exchange at every range. Elements beyond Ni bring spin–orbit coupling, except beside some lanthanides. Zero-point motion, narrowing wide gaps by up to 1 eV, is omitted. Allowing for both, over 39 solids (Riemelmoser et al., 2026, Nat. Commun. 17, 8323) its mean error was 0.1 eV for gaps under 4.5 eV and 0.4 above. HSE06 rivals it only below 2 eV. The DFT code gives the permittivity and the levels, and our own scripts find the band edges among them.", "caveats": ["This hybrid has no fitted number, but its authors chose r²SCAN as its base by agreement with measured band gaps, and this crystal may have been among those compared."]}, "notes": ["The DFT code calculated the crystal as relaxed in r²SCAN, with no atom moved, in the dielectric-dependent hybrid DD-r²SCANH, which here is r²SCAN with 29.6% exact exchange at every range.", "That share is the inverse of the electronic permittivity, which by perturbation theory in r²SCAN is 3.38."], "values": {"band_gap_by_DD-r²SCANH_in_eV": 6.65, "excess_of_the_least_direct_gap_over_the_band_gap_by_DD-r²SCANH_in_eV": 0.07, "electronic_permittivity_by_r²SCAN": 3.38}, "structure": {"cell": {"a": 9.21}, "sites": [["Zr", "4a", 0.2516, 0.2516, 0.2516], ["W", "4a", 0.5914, 0.5914, 0.5914], ["W", "4a", 0.8497, 0.8497, 0.8497], ["O", "4a", 0.484, 0.484, 0.484], ["O", "4a", 0.7409, 0.7409, 0.7409], ["O", "12b", 0.036, 0.8064, 0.8166], ["O", "12b", 0.0442, 0.3036, 0.188]], "relaxed_in": "r²SCAN", "starting_structure": "a measured one from the Crystallography Open Database"}, "notes_on_the_results": {"notes": ["Band gap in DD-r²SCANH, with spin–orbit coupling: 6.65 eV, indirect, from R to a point near k = (0.42, 0.08, 0). The least direct gap is 6.73 eV, at a point near k = (0.42, 0.08, 0). Without the coupling the band gap is 6.69 eV. Here k is in the reciprocal axes of the conventional cell."]}, "run_times": {"this_calculation": ["r²SCAN DFPT permittivity and Born charges with their ground state (44 atoms, 3×3×3 k-mesh, 3×3×3 k-mesh for the density and further k-points of its own for the field's response): 39 s on 16 vCPUs (AMD EPYC).", "r²SCAN-based global hybrid single point with band energies (44 atoms, 2×2×2 k-mesh, bands at 1 k-point): 2.5 min on 16 vCPUs (AMD EPYC).", "r²SCAN+SOC single point with band energies (44 atoms, 3×3×3 k-mesh, with a search for the band edges over many further k-points): 40 s on 16 vCPUs (AMD EPYC).", "r²SCAN-based global hybrid+SOC single point with band energies (44 atoms, 2×2×2 k-mesh, bands at 3 k-points): 11 min on 32 vCPUs (AMD EPYC).", "Together these used 7.0 vCPU-hours."]}}